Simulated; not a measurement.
{"formula": "ZrCr2", "space_group": "Cmcm", "property": "magnetic moments under pressure", "method": {"name": "r²SCAN, from cells of slightly less and more volume with the shape and atoms relaxed, at 0 K", "program": "dft", "known_error": "In our tests of r²SCAN on three strongly magnetic metals, the net moment's fall with pressure was within 12% of the measured one in two of them, but three times too small in YFe₂, and in 29 crystals whose d ln m/d ln V was 1 or more, another meta-GGA found no magnetic order in half, and typically differed by a factor of two in the rest."}, "notes": ["r²SCAN can give V, Cr or Mn moments that are too large, or that the real metal lacks, and may then make it far too soft. In one test, on ten metals in which a third or more of the atoms were of those elements and had at least 1 μB, three bulk moduli were 24 to 43% below the measured ones, and the rest within 18%.", "The remaining notes are on the crystal's structure and ground state.", "A real form can lie above another if it is made at high pressure or temperature. DFT can also misrank two forms, as r²SCAN puts rutile above anatase, and hcp Co above bcc.", "r²SCAN puts the magnetic metals Cr, Fe and Co too low in energy beside many of their compounds, so one that has been made can seem unstable, most of all where that element is among its competing phases.", "r²SCAN can give a metal moments that are too large, or that the real one lacks, and can choose the wrong order.", "r²SCAN's large moments on Cr made several metals' volumes over 5% too large in our tests."], "caution": "The crystal's structure or ground state is in some doubt; see the notes after the results.", "structure": {"cell": {"a": 5.4, "b": 8.618, "c": 8.578}, "sites": [["Zr", "8f", 0, 0.3322, 0.0627], ["Cr", "4a", 0, 0, 0], ["Cr", "4c", 0, 0.8193, 0.25], ["Cr", "8g", 0.2493, 0.077, 0.25]], "relaxed_in": "r²SCAN", "starting_structure": "a measured one from the Crystallography Open Database"}, "values": {"log_moment_slope_with_log_volume": 1.96, "hydrostatic_bulk_modulus_GPa": 83.6}, "measured": ["Measured on ZrCr2 (C15, Fd-3m): bulk modulus 162 GPa."], "ground_state": {"method": "r²SCAN", "program": "dft", "energy_above_hull_meV_per_atom": 135, "magnetic_order": "ferrimagnetic"}, "notes_on_the_results": {"notes": ["With 2% less and more volume (steps of 0.02 in ln V), and the shape and atoms relaxed, in the same magnetic order, the pressure changes by +1.76 and −1.58 GPa, which is a bulk modulus of 83.6 GPa. Each 1% of volume changes a by 0.31%, b by 0.31% and c by 0.39%.", "The integral of the spin density's size, which is 2.06 μB per atom, changes by −3.97% when squeezed and by +3.86% when stretched, so d ln m/d ln V is 1.96. The net moment changes by +0.015 and −0.023 μB per formula unit.", "The remaining notes are on the crystal's structure and ground state.", "Its volume ends 7% larger than in the measured structure from which it began, which is beyond the usual error.", "The crystal's relaxation began in space group P6_3/mmc with 12 atoms in the primitive cell, and didn't keep that symmetry.", "Another structure of this formula, one from the Materials Project in space group I4_1/amd, lies 16 meV per atom below the crystal.", "A non-collinear magnetic order, of which none was calculated, is likely to be lower."]}, "run_times": {"this_property": ["r²SCAN relaxation in a fixed cell, 8 runs (12 atoms, 500 k-points, spin-polarised): from 32 s (2 steps) to 56 s (4 steps) on 16 vCPUs (AMD EPYC), summing to 5.7 min."]}}